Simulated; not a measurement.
{"formula": "SrCuMgF6", "space_group": "P-31c", "property": "dielectric response", "method": {"name": "r²SCAN finite displacements for the vibrations and the Born charges, by forces and Berry phases, and HSE06 perturbation theory for the electronic permittivity, at 0 K, in its magnetic order and averaged over that order's domains", "program": "dft", "known_error": "In our tests of this method on magnetic insulators in which HSE06 gave a value, most of them with a U, the electronic permittivity was typically 5% from the measured one (12 crystals, whose mean errors reached 10%), and the static one typically 7% (15, many measured at room temperature, whose mean errors reached 21%)."}, "notes": ["Perturbation theory here doesn't take r²SCAN with spin, so the electronic permittivity is HSE06's, on the same structure.", "The indices and the reflectance, at normal incidence, hold well below the gap and above the vibrations, and the polarisability is by Clausius and Mossotti's relation. A single permittivity is a mean over directions, and the single index and the reflectance follow from the mean electronic permittivity. The principal indices are listed lowest first, and the birefringence is their spread.", "Tensors have x along a and y in the plane of a and b, and a Born tensor is that of the atom at its site's listed position, with a row for each direction of the field.", "The listed frequencies are harmonic, at Γ and transverse, with each degenerate set given once. Stability away from Γ wasn't calculated.", "The remaining notes are on the crystal's structure and ground state.", "r²SCAN can choose the wrong magnetic order, or give one to a crystal that really has none."], "caution": "Some of these results are doubtful; see the notes after them.", "structure": {"cell": {"a": 5.253, "c": 10.435}, "sites": [["Sr", "2b", 0, 0, 0], ["Cu", "2c", "1/3", "2/3", 0.25], ["Mg", "2d", "2/3", "1/3", 0.25], ["F", "12i", 0.0055, 0.3685, 0.6442]], "relaxed_in": "r²SCAN", "starting_structure": "a calculated one from the Alexandria database"}, "values": {"static_permittivity": 6.27, "electronic_permittivity": 2.05, "ionic_permittivity": 4.22, "refractive_index": 1.43, "principal_refractive_indices": [1.423, 1.436, 1.436], "birefringence": 0.013, "reflectance_below_the_gap": 0.032, "electronic_polarisability_Å3_per_formula_unit": 7.72, "static_permittivity_tensor": [[6.12, 0, 0], [0, 6.12, 0], [0, 0, 6.59]], "electronic_permittivity_tensor": [[2.06, 0, 0], [0, 2.06, 0], [0, 0, 2.03]], "born_charges_e": [{"site": "Sr", "mean": 2.48, "tensor": [[2.37, 0.09, 0], [-0.09, 2.37, 0], [0, 0, 2.69]]}, {"site": "Cu", "mean": 2.03, "tensor": [[2.12, 0, 0], [0, 2.12, 0], [0, 0, 1.83]]}, {"site": "Mg", "mean": 1.97, "tensor": [[2.12, 0, 0], [0, 2.12, 0], [0, 0, 1.68]]}, {"site": "F", "mean": -1.08, "tensor": [[-1.21, 0, 0.27], [-0.01, -1.0, -0.2], [0.26, -0.22, -1.03]]}], "infrared_active_frequencies_cm-1": [101, 107, 125, 134, 176, 191, 257, 257, 297, 325, 374, 379, 435, 449], "permittivity_that_each_adds": [1.04, 0.01, 0.02, 1.45, 0.0, 0.11, 0.12, 0.02, 0.11, 0.01, 0.11, 0.82, 0.26, 0.15], "other_optical_frequencies_cm-1": [84, 103, 140, 169, 170, 197, 201, 216, 240, 264, 298, 326, 383, 383, 403, 407, 454, 456, 464, 526], "highest_polar_longitudinal_frequency_cm-1": 535}, "ground_state": {"method": "r²SCAN", "program": "dft", "energy_above_hull_meV_per_atom": 49, "magnetic_order": "ferromagnetic", "kind_of_order_is_decided_in_this_method": false}, "notes_on_the_results": {"notes": ["Of the 4.22 that the ions add to the mean permittivity, 1.45 comes from the vibration at 134 cm⁻¹ (kinetic energy 57% Sr and 38% F), 1.04 from that at 101 cm⁻¹ (65% F and 35% Sr) and 0.82 from that at 379 cm⁻¹ (68% F, 20% Mg and 10% Cu). The polar vibrations' mean frequency, weighted by what each adds and taken over inverse squares, is 146 cm⁻¹.", "The lowest optical vibration's kinetic energy is 57% F, 33% Cu and 10% Mg, and the highest one's 51% F and 39% Mg.", "Where the gap without exact exchange is narrow or closed, as it is here, HSE06's electronic permittivity can be far off.", "The structure's symmetry forbids piezoelectricity.", "For comparison, the crystal was relaxed again and calculated wholly in PBEsol, with a U of 7 eV on Cu. Its volume there is 0.2% smaller. Its gap on the k-mesh is then 3.14 eV. That gives a mean electronic permittivity of 2.23 and a static one of 6.63, with the lowest vibration at 84 cm⁻¹. That relaxation, and any run in PBEsol with phonons or Berry phases, count in this record's times, but not in its values.", "The remaining notes are on the crystal's structure and ground state.", "The magnetic order is undecided, since the lowest states are too close to rank with confidence.", "The gap depends on the order: in r²SCAN and on the same k-points, another state, with opposed spins and no net moment, has a gap that is 0.05 eV wider.", "A distortion to a lower symmetry strains the crystal by up to 2.4% and shifts atoms by up to 0.09 Å, which is averaged out in the structure that is given.", "Without a U, the gap in r²SCAN of a compound with moments on an open d shell can be several times too narrow."]}, "run_times": {"this_property": ["r²SCAN finite-difference Γ-point phonons with their ground state (18 atoms, 108 k-points, spin-polarised): 10 min on 16 vCPUs (Intel Xeon).", "r²SCAN single point with Berry-phase polarisation, 28 runs (18 atoms, 196 k-points, spin-polarised): 24 to 97 s each on 16 vCPUs, summing to 27 min.", "HSE06 single point (18 atoms, 40 k-points, spin-polarised): 43 s on 16 vCPUs (Intel Xeon).", "HSE06 DFPT permittivity and Born charges with their ground state (18 atoms, 40 k-points, further k-points of its own for the field's response, spin-polarised): 8.0 min on 32 vCPUs (Intel Xeon).", "PBEsol+U single point, 4 runs (18 atoms, spin-polarised): from 8 s (24 k-points, light settings) to 18 s (48 k-points) on 4 vCPUs (Intel Xeon), summing to 50 s.", "PBEsol+U search for the lowest filling of the orbitals, 2 runs (18 atoms, 12 k-points, spin-polarised, light settings): 8 s to 2.1 min each on 4 vCPUs (Intel Xeon).", "PBEsol+U relaxation, 2 runs (18 atoms, spin-polarised): 9 s (48 k-points, 8 steps) and 24 s (144 k-points, 2 steps) on 16 vCPUs.", "PBEsol+U single point with band energies, 2 runs (18 atoms, 144 k-points, spin-polarised): 31 s (bands at 98 k-points) and 33 s (bands at 27 k-points) on 16 vCPUs (Intel Xeon).", "PBEsol+U DFPT Γ-point phonons, permittivity and Born charges with their ground state (18 atoms, 48 k-points, further k-points of its own for the field's response, spin-polarised): 77 s on 16 vCPUs (AMD EPYC).", "Together these used 15 vCPU-hours."]}}